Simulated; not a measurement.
{"formula": "ZnMn2O4", "space_group": "I4_1/amd", "property": "relaxed structure and ground state", "method": {"name": "optB86b-vdW", "program": "VASP 6.6.1", "in_general": "The crystal is relaxed with density functional theory in VASP, a plane-wave PAW code, using optB86b-vdW, a nonlocal van der Waals functional, with spin. DFT starts from a learned potential's guess (PET-MAD or PET-OMat) where that lies near the starting structure, and from the starting structure too where the guess goes far. A few collinear magnetic orders are tried wherever a moment survives, and the relaxation keeps the starting symmetry unless such an order lowers it. All this is at 0 K, for perfectly ordered crystals, without zero-point energy, spin–orbit coupling or a Hubbard U. VASP gives the energies, forces and stresses, and our own optimiser moves the atoms and the cell, with the stress corrected for the finite cutoff.", "caveats": ["This functional's exchange is a GGA's, which makes a magnetic insulator's gap far too narrow, or closes it. In our test rev-vdW-DF2 gave NiCl₂ 1.0 eV, where HSE06 gave 4.2."]}, "notes": ["This functional's exchange is a GGA's, which makes a magnetic insulator's gap far too narrow, or closes it. In our test rev-vdW-DF2 gave NiCl₂ 1.0 eV, where HSE06 gave 4.2."], "values": {"volume_Å3_per_atom": 10.78, "density_g_per_cm3": 5.26, "formation_energy_eV_per_atom": -1.769, "band_gap_eV": 0.77, "least_direct_gap_eV": 0.87, "magnetic_order": "antiferromagnetic", "net_spin_moment_μB_per_formula_unit": 0.0, "largest_atomic_spin_moment_μB": 3.08}, "structure": {"origin_choice": 2, "cell": {"a": 5.706, "c": 9.273}, "sites": [["Zn", "4a", 0, 0.75, 0.125], ["Mn", "8d", 0, 0, 0.5], ["O", "16h", 0, 0.0244, 0.255]], "relaxed_in": "optB86b-vdW", "starting_structure": "a measured one from the Crystallography Open Database", "before_relaxation": {"space_group": "I4_1/amd", "origin_choice": 2, "cell": {"a": 5.722, "c": 9.236}, "sites": [["Zn", "4a", 0, 0.75, 0.125], ["Mn", "8d", 0, 0, 0.5], ["O", "16h", 0, 0.023, 0.261]]}}, "measured": ["Measured at an unlisted temperature: a = 5.722 Å and c = 9.236 Å (Annales de Chimie, page 301, 1972; COD 9012842). The relaxed volume is 0.2% smaller. In the measured cell, the relaxed fractional coordinates put every atom within 0.06 Å of its measured place."], "notes_on_the_results": {"notes": ["Relaxed ZnMn₂O₄: space group I4_1/amd, 14 atoms in the primitive cell, 10.78 Å³ per atom, 5.26 g/cm³", "Neighbours: Zn has 4 O at 1.98 Å [ZnO₄ tetrahedron, angles 105 to 112°]. Mn has 6 O (4 at 1.92 and 2 at 2.28 Å) [MnO₆ octahedron, uneven bonds, angles 84 to 96°]. O has 3 Mn (2 at 1.92 and 1 at 2.28 Å) and 1 Zn at 1.98 Å. The shortest Mn–Mn distance is 2.85 Å, Zn–Mn 3.39 Å and Zn–Zn 3.68 Å.", "Formation energy: −1.769 eV per atom, from hcp Zn (space group P6_3/mmc), antiferromagnetic γ-Mn (space group I4/mmm, not its usual form) and O₂ molecules.", "Magnetism: antiferromagnetic, with no net moment. Spins are opposed in all of the Mn–Mn pairs at 2.85 Å and in half at 3.07 Å. The spins form alternating (110) layers, 2.0 Å apart. The moments within atomic spheres, whose radii are about 0.4 of each atom's shortest bond and so grow with it, are Mn ±3.08, O ±0.04 μB.", "This is the lowest state found from eight collinear starts. On the structure relaxed from parallel spins, rougher runs with fewer k-points give the states these energies in meV per Mn, by the share of Mn–Mn pairs that are opposed: this order (all at 2.86 Å, half at 3.09 Å and all at 5.48 Å), −114; all at 2.86 Å, half at 3.09 Å and none at 5.48 Å, −111; half at 2.86 Å, 3/4 at 3.09 Å and half at 5.48 Å, −87; half at 2.86 Å, half at 3.09 Å and half at 5.48 Å, −71; parallel, 0. With each relaxed and with the full k-points, this state lies 119 meV per Mn below parallel spins. The list leaves out further states, from −62 up.", "This order strains the crystal by up to 0.7%, which is averaged out in the structure above.", "Band gap (optB86b-vdW): 0.77 eV, indirect, from the zone-boundary point k = (0.5, 0.5, 0) to a point near k = (0.5, 0.48, 0.47). The least direct gap is 0.87 eV, at a point near k = (0.49, 0.48, 0.46). Here k is in the reciprocal axes of the conventional cell."]}, "run_times": {"this_calculation": ["VASP, optB86b-vdW single point, 8 runs (14 atoms, spin-polarised): from 46 s (32 k-points, light settings) to 3.1 min (128 k-points) on 16 vCPUs, summing to 14 min.", "VASP, optB86b-vdW single point, 4 runs (28 atoms, 32 k-points, spin-polarised, light settings): 1.9 to 3.4 min each on 32 vCPUs, summing to 11 min.", "The learned potential PET-OMat, finite-difference Hessian to precondition DFT's relaxation, 3 runs (14 atoms): 10 to 15 s each on 4 vCPUs (AMD EPYC), summing to 40 s.", "VASP, optB86b-vdW relaxation, 3 runs (14 atoms, spin-polarised): from 4.5 min (75 k-points, 4 steps) to 7.9 min (75 k-points, 3 steps) on 16 vCPUs, summing to 19 min.", "VASP, optB86b-vdW single point with band energies (14 atoms, 128 k-points, bands at 273 k-points, spin-polarised): 16 min on 16 vCPUs (Intel Xeon).", "Together these used 19 vCPU-hours."]}}